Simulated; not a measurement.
{"series": "Guests making the same hops into vacancies of amorphous W₂C, in which only the guest changes", "guest": "Zn", "host": "amorphous W₂C", "what": "One Zn atom on a site of W, hopping into a vacancy of that site's element beside it. A real glass needn't diffuse by vacancies, which can close up, above all when it's warm.", "method": "Plane-wave PAW DFT in our DFT code, in neutral cells at the host's own lattice, with a Gaussian smearing of 0.1 eV and no vibrational terms. r²SCAN relaxed the atoms to about 0.025 eV/Å, and ran climbing-image elastic bands to 0.06, at the one k-point (¼, ¼, ¼) and without the program's default test that a top has only one unstable direction. Its energies are single points with a search for lower electronic states, on a shifted 2×2×2 mesh, with a smooth cutoff centred on 510 eV, and are extrapolated to no smearing. PBEsol and RPBE have the same structures, scaled to the host's volume in that functional, with no relaxation or search of their own, so a very low barrier can come out negative. They start from r²SCAN's state, or for a foreign guest from V to Ni afresh, with a moment on it.", "search": "The learned potential PET-MAD-S 1.6 tried 24 random vacancies, each with up to three of its nearest like atoms. 24 stayed open at both ends of a hop with a barrier, and each took its easiest such hop. r²SCAN ran 12 of them for the host's own atom, and these are among those that it confirmed. So they aren't a fair sample of all its sites, and probably favour that atom over a guest. A guest starts from that atom's band. The potential also relaxed three bowed paths for it, and r²SCAN ran the lowest that went another way, if that was about as low. Other neighbours' hops, and the vacancy's way back round the guest, weren't tried.", "definitions": "The substitution energy is that of exchanging a host atom for the guest, with both elements as reservoirs. It and the binding count from any lower state to which the host relaxed once its atom was put back (host_settled_by_eV). A vacancy's formation energy is against its own element too. The binding is positive where the guest makes the vacancy cheaper to form. The barrier is the path's top over its start. The activation over the host's own atom is the guest's barrier, less that atom's on the same hop and less the binding. An element's reference is its crystal, relaxed in each functional: hexagonal close-packed Zn; body-centred cubic W. A rate is (kT/h) exp(−barrier/kT), with that prefactor assumed, for a guest that is already at the start. It ignores the hop back, and so is no rate of diffusion. Neighbours lie within 0.45 Å of the sum of the two covalent radii. Charges and volumes are Bader's, and are null where the program warned of unstable basins at or beside the guest, and for Be, whose charges proved erratic. Moments are Hirshfeld's, and in a host that is otherwise no magnet a small one on the cell alone may be an artefact. atoms_near lists those within 3.6 Å of the guest, by their x, y and z from it in Å. band is at the one k-point, and gives each image's distance of the guest from its start in Å, and its energy in eV. Of the other bands, an unfinished one was usually stopped as too high, so its top is no saddle, and one to no well ends under 0.05 eV below its top. band's_warnings are the program's own codes. estimated_change_at_a_relaxed_volume_eV comes from the pressures and the bulk modulus, and isn't included in any value.", "lab_check": "This sort of host hasn't been checked. In metallic glasses, changes between guests in the main method's mean activation over the host's own atom missed those in measured activation energies of diffusion by 105% of their size.", "known_errors": "Sites differ, and one guest's barriers in one host scatter by a median 60% of their mean. A missed path leaves a barrier too high. Twice as many bowed paths from another seed moved 48 barriers by a mean of 0.000 eV (0.0% of their mean size). Going from the one k-point to the mesh moved 1309 barriers of voids and vacancies by a mean of 0.05 eV (5% of their mean size), and a 3×3×3 mesh then moved 16 voids' barriers by a mean of 0.02 eV (1% of their mean size). VASP's r²SCAN, on the same structures, differed from 23 barriers by a mean of 0.005 eV (0.5% of their mean size). The test of a top's order left 13 voids' barriers unchanged, 12 of them in metallic glasses. Three more, in trial cells of nitrides, gave no comparison, as the repeat found a lower start. No larger cell was tried.", "the_host": {"cells": "3 periodic cells with no surface, chosen from four or five for a low energy and no strong Bragg peak, though so small a cell can be partly ordered or demixed. Learned potentials quenched them from the melt (NEP89, under 1 GPa, at about 200 and 800 K/ps). The learned PET-MAD-S 1.6 annealed each briefly and kept whichever of 510 or more local disturbances, swaps of unlike atoms among them, lowered it, and r²SCAN relaxed it to about zero stress. Such a glass can still settle further, and a deposited film can be more porous, less pure or crystalline.", "atoms_in_a_cell": {"C": 36, "W": 72}, "in_r²SCAN_without_spin": {"density_g_cm3": 16.52, "one_cell's_rough_bulk_modulus_GPa": 310, "states_at_the_Fermi_level_per_eV_and_atom": 0.44, "mean_Bader_charges_e": {"C": -1.6, "W": 0.8}}}, "over_the_hops": {"on_W_sites": {"substitution_energy_eV": {"count": 4, "mean": {"r²SCAN": 0.58, "PBEsol": 0.79, "RPBE": 0.71}, "r²SCAN's_range": [0.16, 0.92], "r²SCAN's_standard_error": 0.2, "methods'_agreement_beyond_0.05_eV": {"on_each_member's_sign": {"agree": 4, "disagree": 0}, "on_each_pair's_order": {"agree": 5, "disagree": 0, "too_close_to_tell": 1}}}, "binding_to_the_vacancy_eV": {"count": 1, "mean": {"r²SCAN": -1.17, "PBEsol": -1.13, "RPBE": -1.07}, "methods'_agreement_beyond_0.05_eV": {"on_each_member's_sign": {"agree": 1, "disagree": 0}}}, "barrier_eV": {"count": 1, "mean": {"r²SCAN": 0.64, "PBEsol": 0.52, "RPBE": 0.56}, "methods'_agreement_beyond_0.05_eV": {"on_each_member's_sign": {"agree": 1, "disagree": 0}}}, "activation_over_the_host's_own_atom_eV": {"count": 1, "mean": {"r²SCAN": 0.79, "PBEsol": 0.7, "RPBE": 0.66}, "methods'_agreement_beyond_0.05_eV": {"on_each_member's_sign": {"agree": 1, "disagree": 0}}}}}, "hops": [{"hop": 1, "cell": 2, "between_sites_of": "W", "no_barrier": "From both sites the guest relaxed to within 1 Å of one place, so it makes no hop between them.", "left_the_site": "With no vacancy beside it, the guest slid 1.3 Å off the site.", "no_binding": "The guest's places with and without the vacancy are 1.3 Å apart, so the difference between two sites might count as binding.", "doubts": ["At the start, the guest lies over 1 Å from its place in the hop of the host's own atom."], "substitution_energy_eV": {"r²SCAN": 0.92, "PBEsol": 1.18, "RPBE": 1.03}, "barrier_of_the_host's_own_atom_eV": {"r²SCAN": 1.32, "PBEsol": 1.24, "RPBE": 1.26}, "vacancy's_formation_energy_with_no_guest_eV": {"r²SCAN": 1.78, "PBEsol": 2.27, "RPBE": 1.76}, "in_r²SCAN": {"with_no_vacancy": {"distance_from_the_site_Å": 1.3, "neighbours": {"C": {"count": 2, "shortest_Å": 2.21, "mean_Å": 2.24}, "W": {"count": 8, "shortest_Å": 2.65, "mean_Å": 2.87}}, "charge_e": 0.46, "volume_Å³": 11.5, "moment_μB": 0.0}, "at_the_start": {"neighbours": {"C": {"count": 2, "shortest_Å": 2.09, "mean_Å": 2.15}, "W": {"count": 6, "shortest_Å": 2.84, "mean_Å": 2.95}}, "charge_e": 0.67, "volume_Å³": 12.9, "moment_μB": 0.0, "atoms_near": "C -0.46 1.48 -1.41; C -0.39 -2.09 -0.57; C 0.35 1.14 2.31; W -0.71 -2.32 1.46; W 1.48 2.15 -1.19; W 1.26 -0.91 2.43; W 2.28 1.39 1.30; W -2.40 -1.65 -0.73; W -2.33 0.72 -1.96; W 1.45 -2.95 -0.42; C 3.09 -0.50 1.30; C -1.75 2.71 1.18; W 0.30 3.25 1.20; C 2.59 -1.61 -1.74"}}}, {"hop": 2, "cell": 2, "between_sites_of": "W", "barrier_eV": {"r²SCAN": 0.64, "PBEsol": 0.52, "RPBE": 0.56}, "end_over_start_eV": {"r²SCAN": -0.56, "PBEsol": -0.55, "RPBE": -0.51}, "substitution_energy_eV": {"r²SCAN": 0.16, "PBEsol": 0.36, "RPBE": 0.3}, "binding_to_the_vacancy_eV": {"r²SCAN": -1.17, "PBEsol": -1.13, "RPBE": -1.07}, "activation_over_the_host's_own_atom_eV": {"r²SCAN": 0.79, "PBEsol": 0.7, "RPBE": 0.66}, "barrier_of_the_host's_own_atom_eV": {"r²SCAN": 1.02, "PBEsol": 0.95, "RPBE": 0.97}, "vacancy's_formation_energy_with_no_guest_eV": {"r²SCAN": -0.14, "PBEsol": 0.26, "RPBE": -0.09}, "log10_of_the_hop's_rate_per_s": {"100 °C": {"r²SCAN": 4.2, "PBEsol": 5.9, "RPBE": 5.4, "spread": 1.7}, "400 °C": {"r²SCAN": 8.3, "PBEsol": 9.2, "RPBE": 9.0, "spread": 0.9}}, "in_r²SCAN": {"with_no_vacancy": {"distance_from_the_site_Å": 0.5, "neighbours": {"C": {"count": 1, "shortest_Å": 2.4, "mean_Å": 2.4}, "W": {"count": 9, "shortest_Å": 2.55, "mean_Å": 2.7}}, "charge_e": -0.09, "volume_Å³": 11.7, "moment_μB": 0.0}, "at_the_start": {"neighbours": {"C": {"count": 2, "shortest_Å": 2.24, "mean_Å": 2.33}, "W": {"count": 9, "shortest_Å": 2.6, "mean_Å": 2.81}}, "charge_e": 0.2, "volume_Å³": 11.7, "moment_μB": 0.0, "atoms_near": "C 2.23 0.07 0.18; C -2.03 -1.20 -0.50; W 1.18 -0.78 2.18; W 1.82 0.42 -1.89; W -0.43 2.38 -1.11; W -1.05 1.62 1.92; C -0.22 -2.30 1.46; C 0.82 -1.42 -2.22; W -2.69 0.70 -0.46; W -1.11 -0.67 -2.50; W -2.05 -1.21 1.62; W 1.86 2.20 0.60; W -1.05 -3.03 -0.40; C 0.00 3.11 0.96; C -3.00 0.79 1.71"}, "at_the_top": {"neighbours": {"C": {"count": 3, "shortest_Å": 2.07, "mean_Å": 2.15}, "W": {"count": 5, "shortest_Å": 2.56, "mean_Å": 2.77}}, "charge_e": 0.69, "volume_Å³": 11.0, "moment_μB": 0.0, "atoms_near": "C 0.33 -0.31 -2.02; C 1.68 1.17 0.46; C -0.76 -1.19 1.78; W 0.53 0.48 2.46; W 1.30 1.56 -1.64; C -2.61 -0.22 -0.32; W -1.57 -2.14 -0.02; W -1.63 0.50 -2.23; W -2.64 -0.23 1.80; W 0.77 -2.72 1.90; W 2.21 -1.25 -2.35; W -0.57 -2.20 -2.73; W -3.13 1.75 -0.17"}, "moving_most_across_the_top": "the guest", "at_the_end": {"neighbours": {"C": {"count": 2, "shortest_Å": 2.1, "mean_Å": 2.18}, "W": {"count": 8, "shortest_Å": 2.66, "mean_Å": 2.82}}, "charge_e": 0.27, "volume_Å³": 12.1, "moment_μB": 0.0}, "jump_Å": 2.61, "neighbours_left_behind": 7, "other_atoms_that_moved_over_1_Å": [], "band": [[0.0, 0.0], [0.1, 0.03], [0.4, 0.2], [0.9, 0.6], [1.3, 0.73], [1.7, 0.56], [2.1, 0.02], [2.5, -0.4], [2.6, -0.47]], "moved_with_spin": false, "rise_in_the_cell's_pressure_from_start_to_top_GPa": 0.11, "estimated_change_at_a_relaxed_volume_eV": {"barrier": 0.0}}}, {"hop": 3, "cell": 3, "between_sites_of": "W", "no_barrier": "From both sites the guest relaxed to within 1 Å of one place, so it makes no hop between them.", "no_binding": "The guest's places with and without the vacancy are 1.9 Å apart, so the difference between two sites would count as binding.", "doubts": ["At the start, the guest lies over 1 Å from its place in the hop of the host's own atom."], "substitution_energy_eV": {"r²SCAN": 0.3, "PBEsol": 0.44, "RPBE": 0.43}, "barrier_of_the_host's_own_atom_eV": {"r²SCAN": 0.36, "PBEsol": 0.34, "RPBE": 0.36}, "vacancy's_formation_energy_with_no_guest_eV": {"r²SCAN": 1.84, "PBEsol": 2.07, "RPBE": 1.82}, "in_r²SCAN": {"with_no_vacancy": {"distance_from_the_site_Å": 0.1, "neighbours": {"C": {"count": 2, "shortest_Å": 2.14, "mean_Å": 2.15}, "W": {"count": 9, "shortest_Å": 2.51, "mean_Å": 2.92}}, "charge_e": 0.32, "volume_Å³": 12.1, "moment_μB": 0.0}, "at_the_start": {"neighbours": {"C": {"count": 1, "shortest_Å": 2.23, "mean_Å": 2.23}, "W": {"count": 8, "shortest_Å": 2.86, "mean_Å": 3.06}}, "charge_e": 0.48, "volume_Å³": 14.6, "moment_μB": 0.0, "atoms_near": "C -1.70 1.29 0.64; C 2.14 0.29 1.40; W 1.26 2.04 -1.54; W 2.80 0.26 -0.56; W -1.61 2.28 -1.17; W -1.25 0.22 -2.78; W -1.97 0.21 2.36; W -3.10 -0.11 -0.27; C 0.00 -1.50 -2.75; W 2.24 -1.79 1.41; W -0.52 2.91 1.40; W 2.14 2.36 1.22; W -2.11 -2.52 1.06; W -0.20 -1.73 3.08; C -2.78 -2.13 -0.86"}}}, {"hop": 4, "cell": 3, "between_sites_of": "W", "no_barrier": "From both sites the guest relaxed to within 1 Å of one place, so it makes no hop between them.", "no_binding": "The guest's places with and without the vacancy are 2.3 Å apart, so the difference between two sites would count as binding.", "doubts": ["At the start, the guest lies over 1 Å from its place in the hop of the host's own atom."], "substitution_energy_eV": {"r²SCAN": 0.92, "PBEsol": 1.17, "RPBE": 1.08}, "barrier_of_the_host's_own_atom_eV": {"r²SCAN": 0.66, "PBEsol": 0.6, "RPBE": 0.65}, "vacancy's_formation_energy_with_no_guest_eV": {"r²SCAN": 0.94, "PBEsol": 1.28, "RPBE": 0.91}, "in_r²SCAN": {"with_no_vacancy": {"distance_from_the_site_Å": 0.4, "neighbours": {"C": {"count": 2, "shortest_Å": 2.19, "mean_Å": 2.2}, "W": {"count": 9, "shortest_Å": 2.57, "mean_Å": 2.89}}, "charge_e": 0.49, "volume_Å³": 11.0, "moment_μB": 0.0}, "at_the_start": {"neighbours": {"C": {"count": 2, "shortest_Å": 2.01, "mean_Å": 2.05}, "W": {"count": 8, "shortest_Å": 2.66, "mean_Å": 2.92}}, "charge_e": 0.46, "volume_Å³": 12.3, "moment_μB": 0.0, "atoms_near": "C 0.76 -1.55 1.03; C -1.10 0.23 -1.75; W 1.69 2.02 0.42; W -2.24 -1.32 -0.88; W -0.99 1.97 1.68; W 1.09 -0.15 2.58; C 2.18 1.17 -1.42; W 0.37 1.63 -2.47; W 0.84 -2.89 -0.57; W -0.26 -1.36 -2.80; W -1.10 -2.45 1.77; C 1.01 1.98 2.42; C -1.28 -3.06 -0.27; W -2.36 1.95 -1.73"}}}], "run_times": ["r²SCAN relaxations and elastic bands in our DFT code, for a hop into a vacancy, 4 runs (107 atoms): 27 to 54 s each on one H200.", "searches for lower electronic states, and single points in r²SCAN, PBEsol and RPBE, in our DFT code, 7 runs (107 to 108 atoms): 27 to 97 s each on one H200.", "a search for paths on the learned potential PET-MAD-S 1.6, 4 runs (107 atoms): 307 to 778 s each on 4 vCPUs (AMD EPYC).", "r²SCAN relaxations and elastic bands in our DFT code, for a hop into a vacancy, 4 runs (107 atoms): 14 to 27 s each on one H100.", "searches for lower electronic states, and single points in r²SCAN, PBEsol and RPBE, in our DFT code, 8 runs (107 to 108 atoms): 28 to 78 s each on one H100.", "r²SCAN relaxations in our DFT code, of a guest on the host's site, 4 runs (108 atoms): 77 to 496 s each on 8 vCPUs (AMD EPYC, Intel Xeon).", "r²SCAN relaxation of an element's crystal in our DFT code, 2 runs (1 to 2 atoms): 9 s each on 8 vCPUs (AMD EPYC).", "PBEsol relaxation of an element's crystal in our DFT code, 2 runs (1 to 2 atoms): 6 to 7 s each on 8 vCPUs (AMD EPYC).", "RPBE relaxation of an element's crystal in our DFT code, 2 runs (1 to 2 atoms): 7 to 8 s each on 8 vCPUs (AMD EPYC)."]}